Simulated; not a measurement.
{"material": "amorphous SiO₂/largely crystalline HfO₂ with an oxide layer of 50% La and 50% Ta", "family": "dipole layers between amorphous silica and largely crystalline hafnia", "design": {"dopant": "La", "codopant": "Ta", "share": 50}, "added_cations_1e14_per_cm2": {"La": 3.63, "Ta": 3.63}, "method": "Learned potentials made this structure. NEP89 quenched the two films, and PET-MAD relaxed them, and then, with every mass set to 25 u, melted the middle of the stack at 5000 K, held it at 3200 K for 4.5 ps, cooled it to 1400 K in 9 ps and then to 100 K, and relaxed it. r²SCAN at 500 eV (PAW, Γ point, dipole correction) then relaxed it for up to 12 steps, towards 0.12 eV/Å. Atoms tagged 0 stayed where the potentials put them, and those tagged 2 moved as one body. The undoped stacks' and crystalline oxides' values were calculated beforehand in the DFT code, with the same PAW files. A threshold shift is the vacuum step of a blank, which is the same stack with a layer of HfO₂, less this stack's.", "check_against_measurements": "This method missed its check: for six elements, differences between mean shifts were 0.32 V off, where 0.25 was allowed and predicting no change gives 0.44. That supports a large change's direction, and not its size. The other quantities are unchecked.", "limits": "There is no silicon channel, gate metal or fixed charge, and the layer was put at the interface by hand. The potentials have no explicit long-range electrostatics. PET-MAD's energies favour large dipoles more than r²SCAN's do, so it probably exaggerates differences between layers. The slab's free faces can set its gap. The melt's height is fixed by an assumed volume for each oxide, which the added thickness mostly repeats.", "note": "This is one small glass. Its step scatters from glass to glass by 0.6 to 1.2 V, depending on the layer, so only the mean of many is a prediction. A state's shares are as the DFT code divides it among the atoms, and another division would give other shares.", "zero_of_the_shifts": "The blank only adds HfO₂ to HfO₂, which should shift nothing, yet its vacuum step lies 0.26 ± 0.05 V from that of the stack with no layer, for an unknown cause. So the zero of these shifts is unsure by about that much, and those from the blank were mostly more negative than the measured ones.", "threshold_shift_of_all_cells_V": {"mean": -0.384, "standard_error": 0.066, "cells": 128, "mean_from_the_stack_with_no_layer": -0.119}, "r2SCAN": {"vacuum_step_hafnia_less_silica_eV": -1.093, "slab_gap_eV": 3.867, "highest_filled_state_shares": {"O": 0.95, "Si": 0.0, "Hf": 0.04, "La": 0.0, "Ta": 0.0}, "lowest_empty_state_shares": {"O": 0.35, "Si": 0.01, "Hf": 0.06, "La": 0.04, "Ta": 0.55}, "threshold_shift_V": -0.698, "largest_force_left_eV_per_angstrom": 0.075, "dopants": {"La": {"effective_coordination_number": 5.22, "oxygen_bond_angstrom": 2.421, "share_of_its_oxygens_on_Si": 0.53, "share_of_its_oxygens_on_Hf": 0.47}, "Ta": {"effective_coordination_number": 5.34, "oxygen_bond_angstrom": 1.957, "share_of_its_oxygens_on_Si": 0.26, "share_of_its_oxygens_on_Hf": 0.63}}, "Si_O_Si_bridges": 40, "oxygens_on_one_Si": 16, "O_O_bonds": 0}, "structure_from_the_learned_potentials": {"cell_angstrom": [10.5, 10.5, 30.0], "elements": "O O Si O Si O Si O O O O Si O Si O O Si O O O O O O Si O O O O Si O O O Si Si Si O O Si O O Si O Si O O Si Si O O Si O Si Si O Si Si O O O O O O O O O O O Si O O Si Si Hf O O Hf O Hf Hf O O O O O O Hf O Hf O O O O O Hf Hf O Hf Hf O O Hf Hf O O Hf Hf Hf O O Hf O Hf O O O O O O Hf Hf O O O Hf O Hf O O O O O O O O O O O O Hf O O O Hf Hf La O O La O O O La O O O O O O O O O La O Ta Ta Ta O Ta", "tags": "111000110001001010101111110011110111101001001100010100001011100110110101222222112212222211212222122111211211212111222212121211211121111121121121111111111111111111111111", "positions_angstrom": [[6.785, 3.114, 10.873], [3.611, 5.783, 9.806], [2.268, 7.603, 11.52], [10.055, 2.446, 9.206], [4.059, 4.326, 6.256], [10.076, 6.903, 8.048], [4.795, 6.559, 10.556], [6.505, 1.422, 12.895], [9.13, 8.247, 6.17], [6.52, 6.773, 8.011], [8.006, 0.011, 6.102], [3.32, 10.463, 12.087], [5.602, 4.932, 6.191], [1.937, 6.441, 5.948], [1.366, 7.413, 10.051], [5.473, 0.71, 6.839], [8.698, 4.162, 14.488], [7.048, 4.171, 8.243], [6.409, 6.692, 15.617], [9.766, 10.467, 7.955], [4.62, 10.035, 13.011], [5.42, 7.927, 9.944], [2.352, 9.195, 11.771], [3.22, 1.608, 9.714], [6.049, 5.53, 10.585], [9.354, 8.608, 12.14], [3.003, 5.303, 5.41], [2.064, 6.485, 7.574], [6.234, 10.349, 12.987], [5.435, 3.414, 17.13], [3.85, 3.1, 9.884], [9.894, 3.033, 14.826], [3.913, 1.186, 6.683], [8.405, 9.353, 11.072], [7.115, 4.408, 9.924], [2.446, 0.999, 12.937], [1.362, 6.808, 12.587], [9.46, 9.825, 6.464], [8.574, 4.971, 10.206], [7.665, 1.368, 8.296], [1.809, 9.397, 6.206], [8.107, 8.052, 10.027], [6.841, 5.403, 7.188], [6.835, 9.361, 8.215], [6.946, 9.665, 11.711], [0.7, 2.977, 10.21], [6.793, 7.977, 9.07], [0.389, 10.054, 5.681], [3.007, 0.001, 5.973], [2.926, 6.379, 18.289], [3.948, 2.685, 5.964], [3.099, 4.394, 9.242], [1.074, 7.456, 8.409], [0.328, 6.162, 5.644], [9.141, 1.09, 8.971], [9.542, 6.713, 6.522], [4.188, 2.128, 14.89], [3.537, 4.511, 7.737], [3.944, 0.538, 10.68], [4.41, 4.808, 14.949], [1.497, 4.218, 9.486], [3.166, 1.264, 8.128], [1.465, 8.93, 7.769], [0.296, 3.426, 11.694], [3.831, 7.113, 11.757], [2.218, 7.992, 5.444], [8.94, 0.186, 10.323], [6.439, 2.972, 12.472], [8.254, 5.712, 6.408], [1.705, 1.693, 10.277], [6.946, 0.243, 7.345], [3.932, 3.484, 14.095], [9.915, 8.943, 24.152], [2.911, 2.446, 22.583], [8.16, 4.85, 24.579], [8.163, 1.036, 23.064], [9.909, 2.448, 22.58], [4.662, 1.036, 23.067], [5.592, 2.163, 18.67], [8.384, 1.286, 20.902], [2.911, 7.693, 22.567], [1.163, 10.088, 24.584], [4.457, 9.302, 20.99], [8.166, 10.092, 24.585], [9.913, 5.166, 22.764], [6.413, 8.944, 24.156], [6.411, 10.42, 22.775], [1.164, 6.281, 23.047], [6.039, 7.688, 19.51], [6.162, 0.174, 19.705], [4.659, 10.091, 24.59], [10.315, 8.844, 18.582], [9.918, 7.694, 22.564], [2.913, 3.699, 24.165], [6.412, 3.702, 24.16], [8.16, 2.406, 24.536], [3.484, 4.042, 20.615], [9.911, 3.7, 24.162], [9.914, 10.42, 22.768], [8.408, 9.231, 20.397], [6.666, 8.59, 15.994], [6.422, 5.721, 20.016], [4.664, 2.404, 24.54], [5.465, 3.867, 19.92], [6.436, 9.028, 20.901], [1.163, 1.035, 23.062], [9.663, 2.71, 20.399], [9.495, 6.506, 18.613], [1.162, 7.645, 24.523], [8.278, 0.236, 18.809], [1.163, 4.844, 24.58], [9.705, 7.687, 20.279], [3.351, 7.707, 19.099], [2.644, 5.081, 19.233], [6.413, 5.167, 22.759], [8.165, 7.651, 24.518], [6.408, 2.446, 22.58], [2.914, 5.164, 22.766], [2.526, 8.856, 20.661], [8.163, 6.284, 23.045], [0.878, 1.029, 15.114], [4.664, 4.848, 24.581], [6.941, 5.473, 18.041], [2.912, 8.942, 24.155], [1.2, 2.976, 20.477], [0.767, 2.134, 13.289], [1.158, 2.401, 24.537], [4.624, 5.862, 21.028], [3.659, 2.188, 19.793], [6.996, 9.491, 17.718], [6.415, 7.697, 22.566], [9.229, 0.472, 16.71], [8.101, 6.46, 20.958], [9.959, 5.89, 16.338], [9.566, 5.369, 13.776], [10.187, 1.365, 18.921], [4.666, 7.65, 24.518], [4.693, 8.875, 16.518], [4.793, 9.415, 18.463], [2.912, 10.418, 22.771], [8.676, 4.214, 19.548], [2.873, 10.061, 18.963], [4.663, 6.283, 23.045], [1.851, 1.287, 19.419], [1.306, 5.79, 14.8], [7.525, 1.976, 18.345], [1.738, 1.568, 17.376], [3.257, 0.386, 15.754], [10.113, 3.54, 17.431], [1.319, 0.05, 20.939], [1.112, 7.31, 20.801], [9.712, 9.726, 14.309], [7.866, 4.397, 15.902], [8.758, 8.288, 16.137], [4.929, 3.519, 12.772], [0.809, 8.313, 15.498], [4.669, 0.762, 17.57], [6.921, 9.738, 14.335], [2.314, 3.747, 13.873], [4.272, 5.986, 17.427], [7.573, 3.734, 13.372], [9.721, 6.224, 11.564], [1.698, 6.649, 17.278], [8.835, 4.912, 17.699], [5.598, 5.14, 16.427], [10.334, 7.715, 17.031], [9.922, 0.868, 12.859], [10.479, 1.821, 16.669]]}, "structure_after_r2SCAN": {"cell_angstrom": [10.5, 10.5, 30.0], "elements": "O O Si O Si O Si O O O O Si O Si O O Si O O O O O O Si O O O O Si O O O Si Si Si O O Si O O Si O Si O O Si Si O O Si O Si Si O Si Si O O O O O O O O O O O Si O O Si Si Hf O O Hf O Hf Hf O O O O O O Hf O Hf O O O O O Hf Hf O Hf Hf O O Hf Hf O O Hf Hf Hf O O Hf O Hf O O O O O O Hf Hf O O O Hf O Hf O O O O O O O O O O O O Hf O O O Hf Hf La O O La O O O La O O O O O O O O O La O Ta Ta Ta O Ta", "tags": "111000110001001010101111110011110111101001001100010100001011100110110101222222112212222211212222122111211211212111222212121211211121111121121121111111111111111111111111", "positions_angstrom": [[6.923, 3.133, 10.828], [3.631, 5.802, 9.793], [2.332, 7.632, 11.48], [10.055, 2.446, 9.206], [4.059, 4.326, 6.256], [10.076, 6.903, 8.048], [4.828, 6.548, 10.559], [6.548, 1.479, 12.817], [9.13, 8.247, 6.17], [6.52, 6.773, 8.011], [8.006, 0.011, 6.102], [3.39, 10.488, 12.053], [5.602, 4.932, 6.191], [1.937, 6.441, 5.948], [1.403, 7.431, 10.034], [5.473, 0.71, 6.839], [8.811, 4.311, 14.398], [7.048, 4.171, 8.243], [6.56, 6.855, 15.28], [9.766, 10.467, 7.955], [4.686, 10.074, 12.981], [5.425, 7.924, 9.942], [2.437, 9.222, 11.703], [3.222, 1.641, 9.706], [6.086, 5.531, 10.576], [9.357, 8.68, 12.127], [3.003, 5.303, 5.41], [2.064, 6.485, 7.574], [6.288, 10.412, 12.894], [5.623, 3.656, 16.89], [3.859, 3.127, 9.886], [10.069, 3.271, 14.822], [3.913, 1.186, 6.683], [8.407, 9.369, 11.034], [7.174, 4.444, 9.897], [2.514, 1.014, 12.91], [1.404, 6.875, 12.543], [9.46, 9.825, 6.464], [8.62, 5.049, 10.123], [7.665, 1.368, 8.296], [1.809, 9.397, 6.206], [8.126, 8.06, 10.004], [6.841, 5.403, 7.188], [6.835, 9.361, 8.215], [6.926, 9.701, 11.599], [0.696, 3.024, 10.183], [6.793, 7.977, 9.07], [0.389, 10.054, 5.681], [3.007, 0.001, 5.973], [3.099, 6.577, 18.034], [3.948, 2.685, 5.964], [3.106, 4.413, 9.239], [1.074, 7.456, 8.409], [0.328, 6.162, 5.644], [9.141, 1.09, 8.971], [9.542, 6.713, 6.522], [4.272, 2.298, 14.772], [3.537, 4.511, 7.737], [3.984, 0.578, 10.648], [4.433, 5.008, 14.768], [1.501, 4.239, 9.427], [3.166, 1.264, 8.128], [1.465, 8.93, 7.769], [0.326, 3.542, 11.651], [3.873, 7.101, 11.766], [2.218, 7.992, 5.444], [8.97, 0.196, 10.316], [6.555, 3.029, 12.415], [8.254, 5.712, 6.408], [1.713, 1.744, 10.291], [6.946, 0.243, 7.345], [4.037, 3.632, 13.952], [10.09, 9.531, 23.896], [3.087, 3.034, 22.327], [8.336, 5.438, 24.322], [8.339, 1.623, 22.807], [10.085, 3.036, 22.324], [4.838, 1.623, 22.81], [5.736, 2.473, 18.484], [8.538, 1.74, 20.687], [3.087, 8.281, 22.31], [1.338, 10.675, 24.328], [4.644, 9.594, 20.563], [8.342, 10.68, 24.328], [10.089, 5.754, 22.508], [6.589, 9.532, 23.9], [6.587, 11.008, 22.518], [1.34, 6.869, 22.79], [6.251, 8.039, 19.223], [6.364, 0.557, 19.454], [4.835, 10.679, 24.333], [10.83, 8.978, 18.379], [10.094, 8.282, 22.308], [3.089, 4.287, 23.908], [6.588, 4.29, 23.904], [8.336, 2.994, 24.279], [3.735, 4.407, 20.436], [10.087, 4.288, 23.906], [10.09, 11.008, 22.512], [8.643, 9.646, 19.992], [6.801, 8.727, 15.831], [6.648, 6.057, 19.795], [4.84, 2.992, 24.284], [5.623, 4.229, 19.662], [6.68, 9.384, 20.585], [1.338, 1.622, 22.806], [9.739, 3.081, 19.986], [9.607, 6.823, 18.441], [1.338, 8.233, 24.266], [8.37, 0.59, 18.478], [1.339, 5.432, 24.324], [9.94, 8.078, 20.046], [3.478, 7.948, 18.773], [2.798, 5.321, 19.026], [6.588, 5.755, 22.502], [8.341, 8.239, 24.261], [6.584, 3.034, 22.323], [3.09, 5.752, 22.51], [2.701, 9.087, 20.3], [8.339, 6.872, 22.788], [0.966, 1.195, 15.046], [4.84, 5.436, 24.324], [7.042, 5.848, 17.788], [3.088, 9.53, 23.898], [1.25, 3.113, 20.29], [0.899, 2.244, 13.216], [1.334, 2.989, 24.281], [4.828, 6.249, 20.779], [3.844, 2.479, 19.678], [7.107, 9.84, 17.447], [6.59, 8.285, 22.309], [9.307, 0.748, 16.498], [8.234, 7.055, 20.73], [10.104, 6.038, 16.206], [9.626, 5.506, 13.659], [10.348, 1.51, 18.648], [4.842, 8.238, 24.261], [4.848, 9.084, 16.314], [4.971, 9.722, 18.236], [3.088, 11.006, 22.514], [8.597, 4.712, 19.496], [3.018, 10.346, 18.57], [4.839, 6.871, 22.789], [2.03, 1.543, 19.216], [1.47, 5.858, 14.665], [7.72, 2.422, 18.193], [1.892, 2.028, 17.206], [3.328, 0.562, 15.674], [10.115, 3.75, 17.575], [1.518, 0.2, 20.636], [1.307, 7.52, 20.651], [9.792, 9.918, 14.236], [7.986, 4.598, 15.792], [8.905, 8.47, 16.09], [5.07, 3.645, 12.667], [0.935, 8.493, 15.278], [4.861, 1.072, 17.352], [7.072, 9.836, 14.196], [2.428, 3.856, 13.659], [4.442, 6.208, 17.192], [7.7, 3.752, 13.335], [9.76, 6.316, 11.487], [1.878, 6.76, 16.994], [8.901, 5.221, 17.561], [5.733, 5.36, 16.17], [10.554, 7.88, 16.848], [10.011, 1.05, 12.768], [10.584, 2.097, 16.586]]}, "run_times": ["melt and quench of 2 cells with the learned potential PET-MAD, 64 runs (168 atoms): 2,310 to 6,753 s each on 4 vCPUs (AMD EPYC, Intel Xeon).", "r²SCAN relaxation, 128 runs (168 atoms): 128 to 709 s each on 16 vCPUs (AMD EPYC, Intel Xeon).", "HSE06 single point, 4 runs (168 atoms): 451 to 754 s each on 16 vCPUs (AMD EPYC)."]}